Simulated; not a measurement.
{"subject": "A step of wet etching: the Si–C bond of Si(OH)₂F–CH₂SiH₃, attacked in water by H₂SO₅, as an oxidant, with 3 further water molecules", "context": "The cluster is a free molecule that stands for one site of SiC or SiCO, with no lattice to hold it. The etchant is met in sulfuric acid with H₂O₂. Clusters and etchants are crossed systematically, so this needn't be a workable etch, and one step's rate isn't a film's etch rate.", "cluster_smiles": "O[Si:1](O)(F)[CH2:2][SiH3]", "etchant_smiles": "[OH:3][O:4]S(O)(=O)=O", "numbered_atoms": "1 is the centre, 2 leaves it, and 3 or an atom like it attacks, and parts from 4. Protons on N, O, S and halogens are free to move, so the names are of the starting forms.", "total_charge": 0, "method": {"search": "A learned potential (OrbMol-v2), with a correction for the solvent that we fitted to DFT, searched at random for the complexes, intermediates and saddles, with protons passing directly or by way of the other molecules. It kept only paths on which the named etchant breaks the named bond, though a water may bind the centre too, and which leave the cluster's other bonds whole. So an attack by another of the molecules, on another bond or on a capping group may be faster. Most of that search ran on a quicker network that we taught to copy the potential, which then refined the lowest. All structures are closed shells, so no path by way of radicals, or of the solid's own electrons and holes, was searched.", "structures_and_vibrations": "B3LYP-D4 in PySCF, in a C-PCM continuum of water with SMD's radii (but at least 2 Å for metals), then converged the lowest candidates, followed each saddle downhill to both its ends by relaxations in short steps, and gave the vibrations, by differences of its forces. Its basis is def2-SVP on H to F, and def2-TZVP on heavier atoms without the main groups' f functions, with diffuse functions on N, chalcogens and halogens. Every structure, vibration and energy here is from DFT or beyond. ", "energies": "Final energies are single points by PySCF, in the def2-TZVPD basis with density fitting, in SMD's continuum of water at 25 °C, with SMD18's radii for Br and I and at least 2 Å for each metal. Elements past Kr have def2's scalar-relativistic core potentials, and there is no other relativity, no spin–orbit coupling and no counterpoise correction. The second continuum is C-PCM, with 1.2 times the van der Waals radii (1.32 Å for H, and at least 2.4 Å for metals) and no surface tensions. The values in a vacuum are on the same structures. There most ions with two or more negative charges don't bind their last electrons, which only the basis holds in. CCSD(T) is a composite estimate of its basis limit in a vacuum, with ωB97M-V's solvation energy added: Hartree–Fock in quadruple zeta, MP2's correlation extrapolated from triple and quadruple zeta (both by PySCF), and Psi4's DLPNO-CCSD(T) less its local MP2 in triple zeta, with its normal cut-offs, but for a tight one on pairs and looser ones on triples. The bases are jun-cc-pV(n+d)Z for H, B to F and Al to Cl, cc-pwCVnZ for the d block, and aug-cc-pwCVnZ less its highest diffuse shell for the heavier p block, with core potentials from Cu on. The d block's outer cores and the heavier p block's d shells are correlated, and other cores are frozen. On 14 small reactions of ours, the local approximation was 0.014 eV (0.6% of their mean size) from canonical CCSD(T) on average, and at most 0.04 eV (3%), and bound every complex a little too weakly.", "charges_and_bond_orders": "Charges, Wiberg's bond orders (both in intrinsic atomic orbitals) and frontier levels are ωB97M-V's in SMD. Atoms are numbered by their lines in that point's own structure, and angles are in degrees.", "free_energies": "A free energy adds to each method's energy the zero-point and thermal terms of a rigid rotor and harmonic oscillator, with Grimme's free-rotor entropy for soft modes, at 1 mol/L. Each state is the lowest arrangement that was found for it, with no symmetry number or entropy of conformers, so values are for one bond. Changes of conformer and of hydrogen bonds, the moves of protons away from an intermediate's centre or within the reactants' and products' complexes, and a metal's uptake of water are all taken to be fast.", "barriers_and_rates": "The barrier is the largest rise in free energy along the path, from the separate reactants, their complex, or any intermediate that is reached before that rise's top. B3LYP-D4, with estimated thermal terms, judges which minima off the path are so reached. But where such a minimum seemed deep enough to raise the barrier, and its way in lay within about 30 kJ/mol of that top, ωB97M-V at 25 °C settles it for all methods. Every method's barrier is along the path that is lowest by ωB97M-V, which needn't be its own lowest. Rates are Eyring's, with no tunnelling or recrossing. The continuum is that of pure water at 25 °C at every temperature, which is a rough stand-in for a hot or concentrated bath, and its own entropy is counted in the energy. Bringing molecules together costs a gas's entropy here, so a barrier from the separate reactants probably grows too fast with temperature, by roughly 15 kJ/mol in 100 K, and these rates give no reliable activation energy."}, "known_errors": "These calculations missed their check against measurements, in every method. On 31 measured rates of molecules in water, ωB97M-V's barriers are 13 kJ/mol (17%) off on average, which is over a hundredfold in rate. It orders 49 of 53 clearly different pairs of molecules' rates rightly, but its differences are about as far off as the measured ones are large. Against 19 etch rates of Si, Ge and their compounds, each taken as one site's barrier, it's 27 kJ/mol (30%) off, and orders only 16 of 21 clear pairs rightly, so it doesn't predict selectivities. Its 22 activation energies are 30 kJ/mol (51%) too low on average. No molecule tested an oxidation, fluoride's attack on Si, or any bond of Si or Ge but Si–O, and nothing tested HfO₂, ZrO₂, a low-k film or any III–V compound but AlN. In our oxidations by peroxides, ωB97M-V is on average 14 kJ/mol (about 12% of the barrier) above CCSD(T) at 100 highest saddles whose O–O is over 1.7 Å, by up to 49, but on average level with it at 292 shorter ones. So a barrier with a long O–O is probably too high, and its choice between two mechanisms with unlike O–O lengths is unreliable. The products' complex is the lowest oxidised form that was found, which may lie further steps beyond the last saddle. In our own tests, three new searches in place of the one, with an earlier and less thorough way of following them up, moved 102 barriers by 4 kJ/mol (6%) on average, 13 of them by over 10, and by at most 26. Converging and vibrating the structures again in a triple-zeta basis on every atom moved 21 smaller cases' barriers by 1.2 kJ/mol (1.4%) on average, and by at most 4. The forces leave out the grid's response. Adding it, on a finer grid, moved 34 structures' free energies by 0.3 kJ/mol on average (0.4% of a typical barrier), and by at most 3.", "separate_reactants": {"about": "The zero of every level is the cluster alone at 1 mol/L, and the etchant together with its waters at 1 mol/L, each in the continuum. That leaves out the coming together of HSO₅⁻ and H₃O⁺ from a dilute bath, whose free energy is +20 kJ/mol by ωB97M-V at 1 mol/L, from three waters round each.", "cluster": {"centre": "Si2", "centre's_charge": 1.91, "centre's_neighbours": [{"atoms": "Si2–C5", "group": "CH₂(Si), which leaves", "length_ang": 1.829, "bond_order": 0.81, "charge": -1.15}, {"atoms": "Si2–O1", "group": "OH", "length_ang": 1.635, "bond_order": 0.77, "charge": -0.91, "hydrogen_bonds_accepted": 0, "angle_from_the_leaving_atom": 110}, {"atoms": "Si2–O3", "group": "OH", "length_ang": 1.635, "bond_order": 0.77, "charge": -0.91, "hydrogen_bonds_accepted": 0, "angle_from_the_leaving_atom": 109}, {"atoms": "Si2–F4", "group": "F", "length_ang": 1.624, "bond_order": 0.62, "charge": -0.59, "hydrogen_bonds_accepted": 0, "angle_from_the_leaving_atom": 110}], "highest_filled_eV": -11.272, "lowest_empty_eV": 0.721}, "etchant_with_its_waters": {"molecules": "HSO₅⁻ + H₃O⁺ + 2 H₂O", "highest_filled_eV": -10.793}}, "mechanism": "oxidation in several steps", "lowest_path_found": [{"point": "the reactants' complex", "molecules": "Si₂CH₇O₂F + HSO₅⁻ + H₃O⁺ + 2 H₂O", "free_energy_at_25_C_kJ_per_mol": {"ωB97M-V": 19.7, "PBE0-D3(BJ)": 16.2, "r²SCAN-D4": 15.9, "LC-ωPBE-D3(BJ)": 20.6, "ωB97M-V in C-PCM": 19.9}, "energy_without_thermal_terms_by_ωB97M-V_kJ_per_mol": -43.9, "centre": "Si2", "centre's_charge": 1.9, "centre's_neighbours": [{"atoms": "Si2–C5", "group": "CH₂(Si), which leaves", "length_ang": 1.839, "bond_order": 0.79, "charge": -1.15}, {"atoms": "Si2–O1", "group": "OH", "length_ang": 1.63, "bond_order": 0.78, "charge": -0.92, "hydrogen_bonds_accepted": 0, "angle_from_the_leaving_atom": 117}, {"atoms": "Si2–O3", "group": "OH", "length_ang": 1.639, "bond_order": 0.76, "charge": -0.89, "hydrogen_bonds_accepted": 1, "angle_from_the_leaving_atom": 110}, {"atoms": "Si2–F4", "group": "F", "length_ang": 1.623, "bond_order": 0.61, "charge": -0.59, "hydrogen_bonds_accepted": 0, "angle_from_the_leaving_atom": 108}]}, {"point": "saddle 1", "what": "Between the two ends of its descents, Si2–O7 forms and H28 moves from O7 to O14.", "unstable_mode_per_cm": "415i", "that_mode_mostly_changes": ["O14–H28", "O7–H28"], "free_energy_at_25_C_kJ_per_mol": {"ωB97M-V": 69.8, "PBE0-D3(BJ)": 66.2, "r²SCAN-D4": 55.9, "LC-ωPBE-D3(BJ)": 68.8, "ωB97M-V in C-PCM": 74.1}, "energy_without_thermal_terms_by_ωB97M-V_kJ_per_mol": 10.9, "centre": "Si2", "centre's_charge": 1.84, "centre's_neighbours": [{"atoms": "Si2–C5", "group": "CH₂(Si), which leaves", "length_ang": 1.857, "bond_order": 0.77, "charge": -1.12}, {"atoms": "Si2–O1", "group": "OH", "length_ang": 1.69, "bond_order": 0.65, "charge": -0.82, "hydrogen_bonds_accepted": 1, "angle_from_the_leaving_atom": 119}, {"atoms": "Si2–O3", "group": "OH", "length_ang": 1.667, "bond_order": 0.73, "charge": -0.87, "hydrogen_bonds_accepted": 1, "angle_from_the_leaving_atom": 122}, {"atoms": "Si2–F4", "group": "F", "length_ang": 1.685, "bond_order": 0.53, "charge": -0.63, "hydrogen_bonds_accepted": 0, "angle_from_the_leaving_atom": 97}, {"atoms": "Si2–O7", "group": "OH(O)", "length_ang": 2.026, "bond_order": 0.31, "charge": -0.42, "hydrogen_bonds_accepted": 0, "angle_from_the_leaving_atom": 85}], "other_changing_bonds": [{"atoms": "O7–H28", "length_ang": 1.176, "bond_order": 0.46}, {"atoms": "O14–H28", "length_ang": 1.249, "bond_order": 0.38}]}, {"point": "intermediate 1", "what": "an adduct", "molecules": "Si₂CH₇SO₇F²⁻ + 2 H₃O⁺ + H₂O", "free_energy_at_25_C_kJ_per_mol": {"ωB97M-V": 65.8, "PBE0-D3(BJ)": 62.4, "r²SCAN-D4": 52.4, "LC-ωPBE-D3(BJ)": 63.9, "ωB97M-V in C-PCM": 68.9}, "energy_without_thermal_terms_by_ωB97M-V_kJ_per_mol": 4.0, "centre": "Si2", "centre's_charge": 1.83, "centre's_neighbours": [{"atoms": "Si2–C5", "group": "CH₂(Si), which leaves", "length_ang": 1.872, "bond_order": 0.74, "charge": -1.12}, {"atoms": "Si2–O1", "group": "OH", "length_ang": 1.713, "bond_order": 0.62, "charge": -0.81, "hydrogen_bonds_accepted": 1, "angle_from_the_leaving_atom": 120}, {"atoms": "Si2–O3", "group": "OH", "length_ang": 1.698, "bond_order": 0.66, "charge": -0.82, "hydrogen_bonds_accepted": 1, "angle_from_the_leaving_atom": 124}, {"atoms": "Si2–F4", "group": "F", "length_ang": 1.722, "bond_order": 0.49, "charge": -0.66, "hydrogen_bonds_accepted": 0, "angle_from_the_leaving_atom": 94}, {"atoms": "Si2–O7", "group": "O(O)", "length_ang": 1.797, "bond_order": 0.5, "charge": -0.56, "hydrogen_bonds_accepted": 0, "angle_from_the_leaving_atom": 87}]}, {"point": "saddle 2", "what": "Between the two ends of its descents, C5–O7 forms, Si2–C5 breaks, O7–O8 breaks, H24 moves from O15 to O10 and H28 moves from O13 to O14.", "unstable_mode_per_cm": "532i", "that_mode_mostly_changes": ["O7–O8", "C5–O7"], "free_energy_at_25_C_kJ_per_mol": {"ωB97M-V": 141.0, "PBE0-D3(BJ)": 117.5, "r²SCAN-D4": 80.9, "LC-ωPBE-D3(BJ)": 158.1, "ωB97M-V in C-PCM": 147.5}, "energy_without_thermal_terms_by_ωB97M-V_kJ_per_mol": 81.6, "centre": "Si2", "centre's_charge": 1.9, "centre's_neighbours": [{"atoms": "Si2–C5", "group": "CH₂(Si), which leaves", "length_ang": 1.979, "bond_order": 0.51, "charge": -0.99}, {"atoms": "Si2–O1", "group": "OH", "length_ang": 1.689, "bond_order": 0.65, "charge": -0.83, "hydrogen_bonds_accepted": 1, "angle_from_the_leaving_atom": 120}, {"atoms": "Si2–O3", "group": "OH", "length_ang": 1.672, "bond_order": 0.7, "charge": -0.86, "hydrogen_bonds_accepted": 1, "angle_from_the_leaving_atom": 124}, {"atoms": "Si2–F4", "group": "F", "length_ang": 1.679, "bond_order": 0.54, "charge": -0.63, "hydrogen_bonds_accepted": 0, "angle_from_the_leaving_atom": 92}, {"atoms": "Si2–O7", "group": "O(O)", "length_ang": 1.702, "bond_order": 0.57, "charge": -0.52, "hydrogen_bonds_accepted": 0, "angle_from_the_leaving_atom": 70}], "other_changing_bonds": [{"atoms": "C5–O7", "length_ang": 2.136, "bond_order": 0.32}, {"atoms": "O7–O8", "length_ang": 1.791, "bond_order": 0.54}, {"atoms": "O10–H24", "length_ang": 1.482, "bond_order": 0.21}, {"atoms": "O13–H28", "length_ang": 1.359, "bond_order": 0.29}, {"atoms": "O14–H28", "length_ang": 1.096, "bond_order": 0.54}, {"atoms": "O15–H24", "length_ang": 1.04, "bond_order": 0.61}]}, {"point": "the products' complex", "molecules": "Si₂CH₇O₃F + HSO₄⁻ + H₃O⁺ + 2 H₂O", "free_energy_at_25_C_kJ_per_mol": {"ωB97M-V": -296.4, "PBE0-D3(BJ)": -296.3, "r²SCAN-D4": -292.0, "LC-ωPBE-D3(BJ)": -299.3, "ωB97M-V in C-PCM": -296.4}, "energy_without_thermal_terms_by_ωB97M-V_kJ_per_mol": -364.9, "centre": "Si2", "centre's_charge": 2.0, "centre's_neighbours": [{"atoms": "Si2–C5", "group": "CH₂(O)(Si), which leaves", "length_ang": 2.755, "bond_order": 0, "charge": -0.43}, {"atoms": "Si2–O1", "group": "OH", "length_ang": 1.61, "bond_order": 0.81, "charge": -0.92, "hydrogen_bonds_accepted": 0}, {"atoms": "Si2–O3", "group": "OH", "length_ang": 1.618, "bond_order": 0.78, "charge": -0.91, "hydrogen_bonds_accepted": 1}, {"atoms": "Si2–F4", "group": "F", "length_ang": 1.603, "bond_order": 0.63, "charge": -0.58, "hydrogen_bonds_accepted": 0}, {"atoms": "Si2–O7", "group": "O(C)", "length_ang": 1.643, "bond_order": 0.69, "charge": -0.73, "hydrogen_bonds_accepted": 1}]}], "barrier": {"at_25_C_kJ_per_mol": {"ωB97M-V": 141.0, "PBE0-D3(BJ)": 117.5, "r²SCAN-D4": 80.9, "LC-ωPBE-D3(BJ)": 158.1, "ωB97M-V in C-PCM": 147.5}, "range_over_the_methods_kJ_per_mol": 77.2, "that_range_as_percent_of_ωB97M-V's_barrier": 55, "by_ωB97M-V_it_runs": "from the separate reactants to saddle 2", "its_parts_by_ωB97M-V_kJ_per_mol": {"energy_in_a_vacuum": 61.8, "the_continuum": 19.7, "zero_point_energy": 0.3, "thermal_enthalpy": -3.9, "minus_T_times_entropy": 63.1}, "the_same_rise_by_the_structures'_B3LYP-D4_kJ_per_mol": 112.2}, "rates": [{"celsius": 25, "barrier_by_ωB97M-V_kJ_per_mol": 141.0, "log10_of_the_rate_per_second_with_1_mol_per_L_of_etchant_with_its_parts_together": {"ωB97M-V": -11.9, "PBE0-D3(BJ)": -7.8, "r²SCAN-D4": -1.4, "LC-ωPBE-D3(BJ)": -14.9, "ωB97M-V in C-PCM": -13.0}}, {"celsius": 80, "barrier_by_ωB97M-V_kJ_per_mol": 153.0, "log10_of_the_rate_per_second_with_1_mol_per_L_of_etchant_with_its_parts_together": {"ωB97M-V": -9.8, "PBE0-D3(BJ)": -6.3, "r²SCAN-D4": -0.9, "LC-ωPBE-D3(BJ)": -12.3, "ωB97M-V in C-PCM": -10.7}}, {"celsius": 130, "barrier_by_ωB97M-V_kJ_per_mol": 163.9, "log10_of_the_rate_per_second_with_1_mol_per_L_of_etchant_with_its_parts_together": {"ωB97M-V": -8.3, "PBE0-D3(BJ)": -5.3, "r²SCAN-D4": -0.5, "LC-ωPBE-D3(BJ)": -10.5, "ωB97M-V in C-PCM": -9.2}}], "net_reaction": {"about": "That bond's reaction with the neutral reagent, between separate molecules in the continuum with no explicit water, each at 1 mol/L but for water, which is pure. The path's own products may differ from these, as by taking up water. Against eight measured equilibria, ωB97M-V's net reactions are 28 kJ/mol (109%) too favourable for the four in which HF replaces a borate's OH, and 6 (47%) off on average for the rest.", "smiles": "O=S(=O)(O)OO + O[Si](O)(F)C[SiH3] >> O=S(=O)(O)O + O[Si](O)(F)OC[SiH3]", "free_energy_at_25_C_kJ_per_mol": {"ωB97M-V": -321.3, "PBE0-D3(BJ)": -314.5, "r²SCAN-D4": -311.3, "LC-ωPBE-D3(BJ)": -321.9, "CCSD(T)": -328.3, "ωB97M-V in C-PCM": -321.9}, "energy_without_thermal_terms_by_ωB97M-V_kJ_per_mol": -328.7}, "other_saddles_or_held_points": {"about": "These are the structures' own B3LYP-D4 energies, with no thermal terms, above the reactants' complex. None is on the paths above.", "list": [{"between": ["the reactants' complex", "an adduct"], "is_a_saddle": true, "energy_kJ_per_mol": 34.4, "changing_bonds_ang": ["Si–O 2.33"]}, {"between": ["the reactants' complex", "an adduct"], "is_a_saddle": true, "energy_kJ_per_mol": 82.6, "changing_bonds_ang": ["Si–O 1.86", "O–H 1.46", "O–H 1.69", "O–H 1.06"]}, {"between": ["the products' complex", "an adduct"], "is_a_saddle": true, "energy_kJ_per_mol": 118.9, "changing_bonds_ang": ["Si–C 1.98", "O–H 1.46", "C–O 2.18", "O–O 1.78", "O–H 1.05"]}, {"between": ["the reactants' complex", "the products' complex"], "is_a_saddle": true, "energy_kJ_per_mol": 130.3, "changing_bonds_ang": ["Si–C 2.00", "C–O 2.17", "O–O 1.80", "O–H 1.56", "O–H 1.53", "O–H 1.03", "O–H 1.03"]}]}, "starts_in_the_search": 7880, "series": ["Si–CH₂SiH₃, with OH or F on the centre, in which what changes is the number of F groups on the centre", "Si(OH)₂F–CH₂SiH₃ with each etchant"], "structures_ang": {"the separate cluster": ["O 1.239 -0.969 -1.337", "Si 0.697 -0.942 0.206", "O -0.572 -1.939 0.470", "F 1.916 -1.478 1.137", "C 0.239 0.766 0.675", "Si -1.131 1.597 -0.307", "H 1.563 -1.793 -1.733", "H -0.510 -2.887 0.274", "H -0.060 0.757 1.738", "H 1.142 1.397 0.601", "H -0.752 1.716 -1.737", "H -1.381 2.959 0.229", "H -2.391 0.817 -0.216"], "the reactants' complex": ["O 0.673 -0.666 2.072", "Si 0.008 0.797 1.798", "O -1.385 0.698 0.941", "F -0.377 1.270 3.302", "C 1.102 2.085 1.071", "Si 2.938 1.945 1.440", "O 1.035 0.416 -2.314", "O 1.155 -0.325 -1.088", "S 1.354 -1.943 -1.376", "O 1.339 -2.395 0.006", "O 2.605 -2.104 -2.077", "O 0.196 -2.365 -2.163", "O -2.711 -1.688 0.806", "O -1.545 0.982 -1.743", "O -2.224 -1.483 -1.745", "H 0.913 -1.262 1.330", "H -1.510 1.091 -0.758", "H 0.980 2.068 -0.025", "H 0.751 3.072 1.418", "H 3.501 0.701 0.858", "H 3.183 1.928 2.906", "H 3.665 3.104 0.861", "H 0.083 0.706 -2.252", "H -1.916 -0.136 0.993", "H -3.639 -1.763 1.083", "H -2.462 -1.638 -0.769", "H -2.092 1.700 -2.098", "H -2.244 -2.417 1.248", "H -1.319 -1.904 -1.896", "H -2.057 -0.473 -1.831"], "saddle 1": ["O 0.155 -1.961 0.829", "Si 0.950 -0.489 1.068", "O 0.330 0.520 2.240", "F 2.107 -1.185 2.076", "C 2.116 0.125 -0.241", "Si 2.598 -1.152 -1.527", "O -0.508 0.252 -0.128", "O -1.827 0.111 0.449", "S -3.010 0.165 -0.724", "O -2.719 -0.939 -1.640", "O -2.899 1.460 -1.361", "O -4.164 -0.034 0.119", "O -0.097 3.241 1.987", "O -0.415 2.639 -0.537", "O -1.092 -2.860 -1.135", "H 0.513 -2.696 1.352", "H 0.738 0.399 3.112", "H 3.042 0.439 0.272", "H 1.731 1.003 -0.780", "H 3.615 -0.593 -2.455", "H 1.419 -1.570 -2.330", "H 3.171 -2.364 -0.886", "H -1.305 2.841 -0.877", "H -1.761 -2.130 -1.368", "H -0.903 3.503 2.459", "H 0.019 2.280 2.181", "H -0.355 3.031 0.390", "H -0.427 1.407 -0.337", "H -0.541 -2.492 -0.318", "H -0.482 -2.951 -1.891"], "intermediate 1": ["O -0.012 -1.946 1.023", "Si 0.963 -0.540 0.957", "O 0.583 0.681 2.075", "F 2.021 -1.257 2.111", "C 2.299 -0.387 -0.345", "Si 2.553 -1.944 -1.351", "O -0.164 0.196 -0.234", "O -1.527 0.355 0.269", "S -2.543 0.561 -0.991", "O -2.489 -0.684 -1.768", "O -2.057 1.696 -1.761", "O -3.787 0.775 -0.288", "O -0.344 2.985 1.741", "O -0.317 3.520 -0.698", "O -1.515 -2.829 -0.711", "H 0.307 -2.636 1.625", "H 1.031 0.606 2.931", "H 3.252 -0.151 0.156", "H 2.082 0.428 -1.054", "H 2.849 -3.111 -0.479", "H 3.690 -1.788 -2.298", "H 1.341 -2.266 -2.148", "H -0.957 2.905 -1.131", "H -1.946 -2.018 -1.146", "H -1.266 2.995 2.054", "H 0.024 2.012 1.863", "H -0.640 4.416 -0.885", "H -0.349 3.230 0.712", "H -2.224 -3.350 -0.294", "H -0.857 -2.456 0.063"], "saddle 2": ["O 0.439 -2.324 1.200", "Si 1.069 -0.757 1.240", "O 0.395 0.241 2.400", "F 2.383 -1.194 2.189", "C 2.254 -0.123 -0.213", "Si 1.855 0.575 -1.902", "O 0.125 -0.177 -0.053", "O -1.632 -0.292 0.277", "S -2.381 -0.237 -1.073", "O -1.908 -1.364 -1.912", "O -2.062 1.041 -1.738", "O -3.791 -0.356 -0.728", "O -1.040 2.444 1.964", "O -1.146 3.038 -0.414", "O -0.652 -3.274 -0.849", "H 0.865 -2.979 1.773", "H 0.805 0.216 3.278", "H 2.839 -1.050 -0.349", "H 2.832 0.629 0.354", "H 3.141 0.830 -2.615", "H 1.154 1.877 -1.813", "H 1.078 -0.373 -2.734", "H -0.246 3.204 -0.750", "H -1.190 -2.497 -1.283", "H -0.491 1.625 2.125", "H -0.631 3.153 2.486", "H -1.510 2.235 -0.933", "H -1.070 2.772 0.646", "H -1.282 -3.974 -0.599", "H -0.203 -2.908 0.025"], "the products' complex": ["O -0.684 -0.477 2.433", "Si -1.532 -0.388 1.068", "O -1.460 -1.660 0.072", "F -3.060 -0.273 1.537", "C -1.073 2.303 0.697", "Si 0.731 2.831 0.943", "O -1.183 0.949 0.179", "O 0.939 -2.384 -0.813", "S 1.936 -1.405 -1.264", "O 1.979 -0.274 -0.151", "O 1.505 -0.657 -2.452", "O 3.263 -1.971 -1.395", "O -0.788 0.570 -2.394", "O 1.938 -1.147 2.330", "O -2.478 -1.317 -2.552", "H 0.278 -0.715 2.431", "H -0.570 -1.967 -0.258", "H -1.633 2.394 1.642", "H -1.565 2.967 -0.030", "H 1.451 2.803 -0.352", "H 0.715 4.221 1.469", "H 1.410 1.942 1.914", "H -2.292 -1.655 -1.649", "H 2.051 -0.653 0.780", "H 0.125 0.126 -2.444", "H -0.929 0.810 -1.424", "H 2.524 -0.668 2.939", "H 2.117 -2.090 2.479", "H -1.481 -0.182 -2.578", "H -2.235 -2.037 -3.156"]}, "run_times": ["search by a learned potential (OrbMol-v2) plus a model of solvation (30 atoms): 853 s on 32 vCPUs (AMD EPYC).", "convergence of saddles, with the descents to their ends, by B3LYP-D4 in C-PCM water, in PySCF, 12 runs (30 atoms): 104 to 2,106 s each on 16 vCPUs (AMD EPYC, Intel Xeon).", "relaxation of the lowest candidates by B3LYP-D4 in C-PCM water, in PySCF, 3 runs (30 atoms): 652 to 969 s each on 16 vCPUs (AMD EPYC, Intel Xeon).", "vibrations by B3LYP-D4 in C-PCM water, in PySCF, 5 runs (30 atoms): 835 to 1,525 s each on 32 vCPUs (AMD EPYC).", "def2-TZVPD single points in PySCF, in four functionals in SMD water, and in ωB97M-V also in C-PCM and a vacuum, 8 runs (30 atoms): 756 to 1,452 s each on 8 vCPUs (AMD EPYC, Intel Xeon).", "search by a learned potential (OrbMol-v2) plus a model of solvation, 3 runs (13 to 17 atoms): 39 to 750 s each on 16 vCPUs (AMD EPYC).", "relaxation of the lowest candidates by B3LYP-D4 in C-PCM water, in PySCF, 4 runs (7 to 14 atoms): 51 to 253 s each on 4 vCPUs (AMD EPYC, Intel Xeon).", "vibrations by B3LYP-D4 in C-PCM water, in PySCF, 3 runs (7 to 13 atoms): 86 to 311 s each on 4 vCPUs (AMD EPYC).", "relaxation of the lowest candidates by B3LYP-D4 in C-PCM water, in PySCF (17 atoms): 199 s on 8 vCPUs (AMD EPYC).", "vibrations by B3LYP-D4 in C-PCM water, in PySCF, 2 runs (14 to 17 atoms): 136 to 281 s each on 16 vCPUs (AMD EPYC).", "search by a learned potential (OrbMol-v2) plus a model of solvation, 2 runs (7 to 8 atoms): 141 to 193 s each on 4 vCPUs (AMD EPYC).", "def2-TZVPD single points in PySCF, in four functionals in SMD water, and in ωB97M-V also in C-PCM and a vacuum, 5 runs (7 to 17 atoms): 83 to 347 s each on 4 vCPUs (AMD EPYC)."]}